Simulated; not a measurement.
{"formula": "V2Co3Ga", "space_group": "Cmmm", "property": "orbital make-up of the electronic states", "method": {"name": "r²SCAN, with Löwdin's projections of the states", "program": "our DFT code", "known_error": "In our tests on 61 crystals, our DFT code and VASP agreed within 0.05 eV on a centre and 1 point on a share nine times in ten, but another choice of orbitals often changes a share by 10 to 60% of itself, and typically moves a centre by 0.1 eV, or by 0.3 for an early metal's d and 0.7 for a metal's p."}, "notes": ["Our DFT code projects the states on free atoms' orbitals, made orthogonal by Löwdin's method, and our own script averages over energy, so counts and shares are approximate.", "A shell's centre is the mean energy of the middle 80% of its filled states, over all its element's atoms, and its marks are the means around their 10% and 90% points. Its count includes its share of the bonds, so a formally empty shell has one too.", "Energies are from the Fermi level, and states are counted down to −12 eV, or −17 for V 3d, Ga 4s and Ga 4p. A shell may have gaps between its marks, so its centre is a mean and needn't be a level. Weight in a distant band can pull a mark far out, and the centre too.", "Densities of states are of both spins, and are converged to about 5%, except beside narrow peaks and in dips. Those at the Fermi level are averaged over about 0.1 eV, so beside a steep edge they take in its tail.", "The rest of the states lies in shells that aren't named, such as most elements' outer s, or in no orbital, as between the atoms. Most metals' empty p shells aren't projected on, so their neighbours' counts and shares take in part of that weight.", "The remaining notes are on the crystal's structure and ground state.", "r²SCAN puts the magnetic metals Cr, Fe and Co too low in energy beside many of their compounds, so one that has been made can seem unstable, most of all where that element is among its competing phases.", "r²SCAN can give a metal moments that are too large, or that the real one lacks, and can choose the wrong order."], "caution": "The crystal's structure or ground state is in some doubt; see the notes after the results.", "structure": {"cell": {"a": 4.111, "b": 12.053, "c": 2.904}, "sites": [["V", "4i", 0, 0.3357, 0], ["Co", "2c", 0.5, 0, 0.5], ["Co", "4j", 0, 0.1748, 0.5], ["Ga", "2a", 0, 0, 0]], "relaxed_in": "r²SCAN", "starting_structure": "a calculated one from the Alexandria database"}, "values": {"filled_shells": {"V 3d": {"electrons_per_atom": 3.9, "centre_eV": -2.31, "lower_mark_eV": -4.5, "upper_mark_eV": -0.5}, "Co 3d": {"electrons_per_atom": 7.8, "centre_eV": -2.61, "lower_mark_eV": -4.3, "upper_mark_eV": -1.1}, "Ga 4s": {"electrons_per_atom": 1.2, "centre_eV": -7.66, "lower_mark_eV": -9.9, "upper_mark_eV": -3.4}, "Ga 4p": {"electrons_per_atom": 2.7, "centre_eV": -3.96, "lower_mark_eV": -7.3, "upper_mark_eV": -1.1}}, "states_at_the_fermi_level_per_eV_per_atom": 0.33, "mean_states_per_eV_per_atom_in_ranges_from_the_fermi_level": {"−1.5 to 0 eV": 0.87, "−0.3 to 0 eV": 0.4, "0 to 0.3 eV": 0.55, "0 to 1.5 eV": 1.15}, "shares_at_the_fermi_level_percent": {"V 3d": 58, "Co 3d": 27, "Ga 4p": 4, "Ga 4s": 2, "the rest": 9}, "states_at_the_fermi_level_per_eV_per_atom_of_its_element": {"V 3d": 0.57, "Co 3d": 0.18, "Ga 4s": 0.04, "Ga 4p": 0.081}}, "ground_state": {"method": "r²SCAN", "program": "our DFT code", "energy_above_hull_meV_per_atom": 66, "magnetic_order": "antiferromagnetic", "kind_of_order_is_decided_in_this_method": false}, "notes_on_the_results": {"notes": ["Within 1.5 eV of the Fermi level the density of states, per eV and atom and averaged over about 0.1 eV, is highest (2.02) at +1.40 eV. Within 1.5 eV of the Fermi level it is lowest (0.30) at −0.05 eV.", "The remaining notes are on the crystal's structure and ground state.", "The magnetic order is undecided, since the lowest states are too close to rank with confidence."]}, "run_times": {"this_property": ["Our DFT code, r²SCAN single point with density of states (12 atoms, 324 k-points, 2,208-point k-mesh for the density of states, spin-polarised): 39 s on 16 vCPUs (AMD EPYC)."]}}